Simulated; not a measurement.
{"formula": "CeAc3N4", "space_group": "Pmn2_1", "property": "relaxed structure and formation energy", "method": {"name": "r²SCAN", "program": "dft", "known_error": "On compounds other than oxides and halides in our tests, it missed measured formation enthalpies by 0.06 eV per atom and volumes by 1.6% on average."}, "notes": ["A learned potential took the relaxation's first steps, and DFT finished it. No distortion of lower symmetry was looked for, except any that an order of spins or orbitals brings, so the crystal may be unstable against one.", "The values with spin–orbit coupling rest on a further run, with no atom moved and the spins started along c. All the others leave it out.", "The hull is built from a list of measured and predicted phases of these elements, in the same method. Most of those were relaxed by a learned potential and then loosely by DFT, which in a few left the potential's cell as it was.", "A label such as Ac1 counts that element's sites, in the structure's order.", "The formation energy is relative to fcc Ce, fcc Ac and N₂ molecules.", "Our list of phases has no other structure of this formula, so none was compared.", "r²SCAN leaves the 4f electron of trivalent Ce at the Fermi level, which can make an insulator a metal. A partly filled 4f shell has several states in r²SCAN, and a calculation can end in one that is up to 0.1 eV per atom above the lowest.", "Actinium has no stable isotope, so this crystal is radioactive.", "r²SCAN can give a metal moments that are too large, or that the real one lacks, and can choose the wrong order.", "The moment on Ce is the spin alone, without the orbital moment, which opposes the spin and is usually larger."], "caution": "Some of these results are doubtful; see the notes after them.", "structure": {"cell": {"a": 10.646, "b": 5.374, "c": 5.657}, "sites": [["Ce", "2a", 0, 0.2386, 0], ["Ac", "2a", 0, 0.7494, 0.4896], ["Ac", "4b", 0.2509, 0.2498, 0.4941], ["N", "2a", 0, 0.2456, 0.4071], ["N", "2a", 0, 0.7786, 0.9462], ["N", "4b", 0.2374, 0.2527, 0.9557]], "relaxed_in": "r²SCAN", "before_relaxation": {"source": "a calculated one from the Alexandria database", "space_group": "Pmn2_1", "cell": {"a": 10.73, "b": 5.456, "c": 5.461}, "sites": [["Ce", "2a", 0, 0.231, 0], ["Ac", "2a", 0, 0.7502, 0.4817], ["Ac", "4b", 0.2499, 0.2499, 0.4831], ["N", "2a", 0, 0.2434, 0.4246], ["N", "2a", 0, 0.8052, 0.9803], ["N", "4b", 0.2287, 0.253, 0.9818]]}}, "values": {"formation_energy_eV_per_atom": -1.371, "energy_above_hull_meV_per_atom": 22, "cohesive_energy_eV_per_atom": 5.58, "band_gap_eV": 0.0, "states_at_fermi_level_per_eV_per_atom": 0.36, "unenhanced_sommerfeld_coefficient_mJ_per_K2_per_mol_of_atoms": 0.85, "density_g_per_cm3": 9.0, "volume_Å3_per_atom": 20.23, "magnetic_order": "antiferromagnetic", "kind_of_order_is_decided_in_this_method": false, "net_moment_μB_per_formula_unit": 0.0, "formation_energy_with_spin_orbit_eV_per_atom": -1.373, "band_gap_with_spin_orbit_eV": 0.0, "states_at_fermi_level_with_spin_orbit_per_eV_per_atom": 0.36, "dimensions_of_bonding": 3, "is_polar": true, "nearest_neighbours_Å": {"Ce–N": 2.3, "Ac–N": 2.59}, "neighbours": {"Ce": "5 N (4 at 2.30 to 2.54 and 1 at 2.92 Å) and 12 Ac at 3.73 to 3.98 Å [1 more N at 3.35 Å]", "Ac1": "6 N at 2.59 to 3.08 Å, 8 Ac (4 at 3.79, 2 at 3.86 and 2 at 3.90 Å) and 4 Ce at 3.82 to 3.98 Å [AcN₆ octahedron, uneven bonds, angles 77 to 103°]", "Ac2": "6 N (5 at 2.62 to 2.72 and 1 at 3.05 Å), 4 Ce at 3.73 to 3.92 Å and 8 Ac (2 at 3.79, 1 at 3.86 and 5 at 3.90 Å) [AcN₆ octahedron, uneven bonds, angles 77 to 99°]", "N1": "1 Ce at 2.30 Å and 4 Ac (1 at 2.71, 2 at 2.72 and 1 at 2.75 Å)", "N2": "2 Ce at 2.49 and 2.92 Å and 4 Ac (1 at 2.59, 2 at 2.67 and 1 at 3.08 Å)", "N3": "1 Ce at 2.54 Å and 5 Ac at 2.62 to 3.05 Å"}, "lowest_mixture_of_other_formulas": [{"formula": "AcN", "space_group": "P6_3mc", "share_of_atoms": 0.75, "formation_energy_eV_per_atom": -1.291, "structure_is_from": "the Materials Project"}, {"formula": "CeN", "space_group": "Fm-3m", "share_of_atoms": 0.25, "formation_energy_eV_per_atom": -1.7, "structure_is_from": "the Materials Project"}], "energy_above_that_mixture_meV_per_atom": 22}, "notes_on_the_results": {"notes": ["The states at the Fermi level are averaged over about 0.1 eV. Its bands overlap so little that this average may be what gives it most of them, so they and the Sommerfeld coefficient are only rough.", "Through its 5 N, Ce shares edges with 8 Ac, and corners with 2 Ce (Ce–N–Ce 167°) and 6 Ac. Through its 6 N, Ac1 shares edges with 2 Ce and 8 Ac, and corners with 4 Ce and 4 Ac (Ac–N–Ac 160 to 174°). Through its 6 N, Ac2 shares edges with 3 Ce and 8 Ac, and corners with 1 Ce and 6 Ac (Ac–N–Ac 159 to 174°).", "The magnetic order is undecided, since the lowest states are too close to rank with confidence.", "Any gap is under 0.05 eV, as the valence and conduction bands touch or nearly do. They are at most 0.01 eV apart."]}, "run_times": {"relaxation_and_ground_state": ["The learned potential PET-MAD, first guess at the structure, which DFT may not use (16 atoms): 18 s on 4 vCPUs (AMD EPYC).", "r²SCAN single point, 2 runs (16 atoms): 73 s (100 k-points, light settings) and 1.9 min (36 k-points, spin-polarised) on 4 vCPUs (Intel Xeon).", "r²SCAN single point, 15 runs (spin-polarised): from 45 s (16 atoms, 120 k-points, light settings) to 10 min (32 atoms, 150 k-points) on 16 vCPUs, summing to 39 min.", "r²SCAN relaxation (16 atoms, 144 k-points, spin-polarised, 20 steps): 9.2 min on 16 vCPUs (AMD EPYC).", "r²SCAN single point with band energies (32 atoms, 150 k-points, bands at 137 k-points, spin-polarised): 11 min on 16 vCPUs (AMD EPYC).", "r²SCAN single point with density of states (32 atoms, 32 k-points, 256-point k-mesh for the density of states, spin-polarised): 4.7 min on 16 vCPUs (Intel Xeon).", "r²SCAN+SOC single point with density of states (32 atoms, 32 k-points, 256-point k-mesh for the density of states): 75 min on 16 vCPUs (Intel Xeon).", "Together these used 37 vCPU-hours."]}}